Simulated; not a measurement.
{"formula": "Ca3YRhO6", "space_group": "R-3c", "property": "electronic permittivity and Born charges", "method": {"name": "HSE06 perturbation theory, with the ions held, on the structure from r²SCAN", "program": "dft", "known_error": "In our tests of HSE06 on 19 crystals without moments, the electronic permittivity was typically 2% from the measured one, and at worst 35% too low."}, "notes": ["The indices and the reflectance, at normal incidence, hold well below the gap and above the vibrations, and the polarisability is by Clausius and Mossotti's relation. A single permittivity is a mean over directions, and the single index and the reflectance follow from the mean electronic permittivity. The principal indices are listed lowest first, and the birefringence is their spread.", "Tensors have x along a and y in the plane of a and b, and a Born tensor is that of the atom at its site's listed position, with a row for each direction of the field.", "The structure's stability wasn't tested in HSE06.", "The remaining notes are on the crystal's structure and ground state.", "In our tests on compounds of Rh, Ir, Pd, Pt or Au with oxygen or a halogen, the gap in r²SCAN was typically 30 to 50% narrower than HSE06's, which may itself be too wide."], "values": {"electronic_permittivity": 4.17, "refractive_index": 2.04, "principal_refractive_indices": [1.985, 1.985, 2.153], "birefringence": 0.168, "reflectance_below_the_gap": 0.117, "electronic_polarisability_Å3_per_formula_unit": 17.1, "electronic_permittivity_tensor": [[3.94, 0, 0], [0, 3.94, 0], [0, 0, 4.64]], "born_charges_e": [{"site": "Ca", "mean": 2.58, "tensor": [[2.58, 0, 0], [0, 2.82, 0.36], [0, 0.24, 2.34]]}, {"site": "Y", "mean": 3.57, "tensor": [[2.42, 0, 0], [0, 2.42, 0], [0, 0, 5.87]]}, {"site": "Rh", "mean": 1.52, "tensor": [[1.45, -0.05, 0], [0.05, 1.45, 0], [0, 0, 1.67]]}, {"site": "O", "mean": -2.14, "tensor": [[-1.67, 0.41, -0.17], [0.32, -2.32, 0.38], [-0.24, 0.42, -2.43]]}]}, "structure": {"cell": {"a": 9.339, "c": 11.086}, "sites": [["Ca", "18e", 0.3682, 0, 0.25], ["Y", "6a", 0, 0, 0.25], ["Rh", "6b", 0, 0, 0], ["O", "36f", 0.0281, 0.1894, 0.3892]], "relaxed_in": "r²SCAN", "starting_structure": "a guess, made by putting other elements into a known structure and scaling its cell"}, "ground_state": {"method": "r²SCAN", "program": "dft", "energy_above_hull_meV_per_atom": 37, "magnetic_order": "none"}, "run_times": {"this_property": ["HSE06 single point (22 atoms, 3×3×3 k-mesh): 23 s on 16 vCPUs (Intel Xeon).", "HSE06 DFPT permittivity and Born charges with their ground state (22 atoms, 3×3×3 k-mesh, further k-points of its own for the field's response): 82 s on 32 vCPUs (Intel Xeon).", "Together these used 50 vCPU-minutes."]}}